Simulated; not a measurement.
{"formula": "AgMgVO4", "space_group": "Pnma", "property": "vacancy", "of": {"defect": "V vacancy", "charge": 0, "ends_as": "another defect, in which one Ag atom has left its own site and ends 0.9 Å from the empty one"}, "method": {"name": "r²SCAN supercell, relaxed in a fixed cell", "program": "dft", "known_error": "In 25 pure metals the vacancy's energy was 0.3 eV from the measured one on average and up to 1.1 eV off, and five vacancies other than O's in compounds with a gap were 0.2 to 1.1 eV too low; no alloy or metallic compound was checked, and of magnetic compounds only two oxides, whose O vacancies were 0.3 and 0.9 eV too high."}, "notes": ["Those differ slightly, which adds to the error of any difference between the runs, and can by itself fail a check.", "It is in a supercell of 112 atoms that repeats every 11.6 Å.", "In the compound the chemical potential of V is at most its element's, and wherever it is lower, the vacancy costs less by as much.", "Only the neutral defect was calculated, though in a crystal with a gap a charged one may cost less.", "The remaining notes are on the crystal's structure and ground state.", "r²SCAN puts Cu's and Ag's filled d levels too high, so such a compound's gap is typically 0.8 to 1.5 eV too narrow, and can close."], "caution": "Some of these results are doubtful; see the notes after them.", "values": {"formation_energy_with_its_atom_put_in_its_element_eV": 11.56, "the_same_with_no_atom_moved_eV": 16.11, "element_as": "bcc V (space group Im-3m)", "change_of_net_moment_muB": 1.0}, "structure": {"cell": {"a": 9.408, "b": 6.705, "c": 5.315}, "sites": [["Ag", "4c", 0.1507, 0.25, 0.4973], ["Mg", "4a", 0, 0, 0], ["V", "4c", 0.3218, 0.25, 0.023], ["O", "4c", 0.1348, 0.25, 0.0584], ["O", "4c", 0.3841, 0.25, 0.7141], ["O", "8d", 0.1144, 0.5516, 0.6833]], "relaxed_in": "r²SCAN", "starting_structure": "a calculated one from the Materials Project"}, "ground_state": {"method": "r²SCAN", "program": "dft", "energy_above_hull_meV_per_atom": 11, "magnetic_order": "none"}, "notes_on_the_results": {"notes": ["Relaxing moves the nearest atoms: 4 O by between 0.23 Å inwards and 0.49 Å outwards. That counts only the distance from the site, and the whole move is up to 0.98 Å. The distances that shorten by 0.4 Å or more, to under 3.6 Å, are 1 Ag–O from 2.48 to 1.95 Å, 2 Ag–O from 3.03 to 1.98 Å, 1 Ag–O from 2.48 to 2.07 Å, 1 Ag–Ag from 5.42 to 2.87 Å, 1 Ag–O from 4.47 to 2.09 Å, 2 Ag–O from 2.96 to 2.18 Å and 13 more, which may include new bonds. Further out, 3 Ag move by 0.6 to 2.4 Å.", "The crystal's gap in r²SCAN is 2.64 eV, and the vacancy leaves 5.0 empty states in it, about 0.9 eV above the valence band. Its filled levels lie up to about 0.1 eV above the valence band.", "Many real oxides, nitrides and halides trap a hole on one or two anions beside a cation's vacancy, and a functional without exact exchange tends to spread it. So such a vacancy's empty levels may lie much deeper in the gap, and nothing here shows that it is a shallow acceptor.", "One Ag lies 6.7 Å away, about as far as the supercell reaches, yet its bond to one O, which is 4.8 Å from the defect, goes from 2.28 to 2.38 Å. So the distortion may be that of the defect and its copies together, and a lone one's may differ. Those distances are from the nearer of the moved atom's old and new sites. A learned potential (PET-OMat) gave DFT its first guess. It also pushed the atoms around this vacancy to look for other minima, and the lowest that it reached in that way led DFT to a higher form. Nine further starting structures for DFT had a new bond or two between the vacancy's anions, or one anion moved into the empty site. Those gave no clearly lower form. The potential also relaxed nearby atoms of other elements into the empty site. Only its lowest result was a further starting structure for DFT, with one Ag moved in from 3.2 Å away. That led to the lowest form, in which that Ag ends 0.9 Å from the site. No run began with a new bond between the anions around the site that the Ag left, which might lower the form with the moved Ag. A form with the site still empty could persist behind a barrier, which wasn't calculated. Such a search can miss a still lower form. Also relaxed: the same site from a pushed guess, 0.37 eV higher (its largest move is Ag's 2.14 Å and its shortest new contact is O–O at 1.37 Å); the same site from its first guess, 0.55 eV higher (its largest move is Ag's 1.90 Å and its shortest new contact is O–O at 1.39 Å); the same site from a starting structure with an anion in the empty site, 0.55 eV higher (its largest move is O's 1.84 Å, its shortest new contact is O–O at 1.42 Å and its highest filled level lies about 0.5 eV above the valence band); the same site from a starting structure with bonded anions, 0.81 eV higher; the same site from the undistorted crystal, 0.92 eV higher; the same site from a starting structure with bonded anions, 0.95 eV higher; the same site from a starting structure with an anion in the empty site, 1.05 eV higher; the same site from a starting structure with bonded anions, 1.25 eV higher; the same site from a starting structure with bonded anions, 1.43 eV higher; the same site from a starting structure with an anion in the empty site, 1.46 eV higher; the same site from a starting structure with bonded anions, 1.50 eV higher. Part of that comparison is only on the relaxation's coarser k-points."]}, "run_times": {"this_property": ["The learned potential PET-OMat, relaxations of a supercell with a vacancy (111 atoms, 1 defect position): 3.7 min on 16 vCPUs (AMD EPYC).", "r²SCAN relaxation in a fixed cell, 24 runs (111 atoms, 4 k-points): from 54 s (7 steps) to 2.5 min (spin-polarised, 10 steps) on 16 vCPUs (AMD EPYC), summing to 35 min.", "r²SCAN single point, 28 runs (111 atoms, spin-polarised): from 39 s (4 k-points) to 2.2 min (16 k-points) on 16 vCPUs (AMD EPYC), summing to 25 min.", "r²SCAN single point, 2 runs (28 atoms): 10 s (16 k-points) and 19 s (64 k-points) on 4 vCPUs (AMD EPYC).", "r²SCAN single point, 2 runs (111 atoms, 4 k-points, spin-polarised): 3.0 to 3.4 min each on 16 vCPUs (AMD EPYC).", "r²SCAN relaxation in a fixed cell, 2 runs (4 k-points, 7 steps): 13 min (111 atoms) and 19 min (112 atoms) on 4 vCPUs (Intel Xeon).", "r²SCAN relaxation in a fixed cell (111 atoms, 4 k-points, spin-polarised, 5 steps): 2.6 min on 16 vCPUs (Intel Xeon).", "r²SCAN single point, 5 runs: from 3.1 min to 20 min (both of those: 111 atoms, 4 k-points, spin-polarised) on 4 vCPUs (Intel Xeon), summing to 50 min.", "r²SCAN single point (111 atoms, 16 k-points, spin-polarised): 2.4 min on 16 vCPUs (Intel Xeon).", "Together these used 26 vCPU-hours.", "Its runs, timed or not, include those on the perfect crystal, but not any shared ones behind its element's energy.", "Besides those, the learned potential PET-OMat, relaxations with an atom of another element moved into the empty site: 26 min on 16 vCPUs (AMD EPYC), for 64 vacancies at once."]}}